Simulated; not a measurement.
{"formula": "LiGdF4", "space_group": "I4_1/a", "property": "relaxed structure and ground state", "method": {"name": "r²SCAN+D3", "program": "dft", "in_general": "The crystal is relaxed with density functional theory in a plane-wave PAW code, using r²SCAN+D3, with spin. That is r²SCAN, a meta-GGA functional, with the D3(BJ) correction for dispersion forces. DFT starts from a learned potential's guess (PET-MAD or PET-OMat) where that lies near the starting structure, and from the starting structure too where the guess goes far. A few collinear magnetic orders are tried wherever a moment survives, and the relaxation keeps the starting symmetry unless such an order lowers it. All this is at 0 K, for perfectly ordered crystals, without zero-point energy, spin–orbit coupling or a Hubbard U. D3 adds an attraction between pairs of atoms, whose strength goes by their elements and their numbers of neighbours. It is used with Becke–Johnson damping and without its three-body term. D4 has one, but its pair terms differ too, since they depend on charges and have other fitted numbers. In the binding between layers, chains or molecules, that difference outweighed the triples in about half of 38 crystals that we compared. For some elements the pairs' strength can change abruptly with the number of neighbours, which put steps of up to 75 meV per atom in the energies of their measured crystals as we scaled the cells. Such steps turned up with Cr, Mn, Fe, Co, Ni, Ge, Mo, Tc, Ru, Pd, In, Sn, W, Re, Tl and Pb, though seldom with some of them."}, "caution": "Some of these results are doubtful; see the notes after them.", "structure": {"origin_choice": 2, "cell": {"a": 5.182, "c": 10.936}, "sites": [["Li", "4a", 0, 0.25, 0.125], ["Gd", "4b", 0, 0.25, 0.625], ["F", "16f", 0.1599, 0.0271, 0.7944]], "relaxed_in": "r²SCAN+D3", "starting_structure": "a calculated one, made by putting other elements into a structure from the Materials Project or the Crystallography Open Database and relaxing it with the learned potential PET-OMat", "before_relaxation": {"space_group": "I4_1/a", "origin_choice": 2, "cell": {"a": 5.285, "c": 11.048}, "sites": [["Li", "4a", 0, 0.25, 0.125], ["Gd", "4b", 0, 0.25, 0.625], ["F", "16f", 0.1624, 0.0298, 0.7948]]}}, "values": {"volume_Å3_per_atom": 12.24, "density_g_per_cm3": 5.43, "formation_energy_eV_per_atom": -4.019, "band_gap_eV": 6.59, "least_direct_gap_eV": 6.59, "magnetic_order": "antiferromagnetic", "net_spin_moment_μB_per_formula_unit": 0.0, "largest_atomic_spin_moment_μB": 6.87}, "notes_on_the_results": {"notes": ["Relaxed LiGdF₄: space group I4_1/a, 12 atoms in the primitive cell, 12.24 Å³ per atom, 5.43 g/cm³", "Neighbours: Li has 4 F at 1.88 Å [LiF₄ tetrahedron, angles 103 to 124°]. Gd has 8 F (4 at 2.28 and 4 at 2.33 Å) [GdF₈ triangular dodecahedron]. F has 1 Li at 1.88 Å and 2 Gd at 2.28 and 2.33 Å. The shortest Li–Gd distance is 3.66 Å, Li–Li 3.77 Å and Gd–Gd 3.77 Å.", "Formation energy: −4.019 eV per atom, from bcc Li (space group Im-3m), ferromagnetic hcp Gd (space group P6_3/mmc) and F₂ molecules.", "Magnetism: undecided, since the lowest states are too close to rank with confidence. One has a net moment of 7.0 μB per formula unit, and the results here are for another, which is antiferromagnetic, with no net moment. Spins are opposed in all of the Gd–Gd pairs at 3.77 Å and in none at 5.18 Å. The spins form alternating (001) layers, 2.7 Å apart. The moments within atomic spheres, whose radii are about 0.4 of each atom's shortest bond and so grow with it, are Gd ±6.87 μB.", "This is the lowest state found from six collinear starts. On the structure relaxed from parallel spins, rougher runs with fewer k-points give the states these energies in meV per Gd, by the share of Gd–Gd pairs that are opposed: this order (all at 3.77 Å and none at 5.18 Å), −0.5; 3/4 at 3.77 Å and half at 5.18 Å, −0.4; half at 3.77 Å and none at 5.18 Å, −0.2; half at 3.77 Å and all at 5.18 Å, −0.2; parallel, 0. With the full k-points, and relaxed only where that promised a gain, this state lies 0.5 meV per Gd below parallel spins. This order promised next to none, so its structure is the one to which the parallel start relaxed. The gap depends on the order: in r²SCAN+D3 and on the same k-points, the other state, with a net moment of 7.0 μB per formula unit, has a gap that is 0.08 eV narrower. The list leaves out further states, from −0.1 up.", "Band gap (r²SCAN+D3): 6.59 eV, direct, at a point near k = (0.23, 0.3, 1). The conduction bands are as low at a point near k = (0.29, 0.29, 0), to within 0.01 eV. Here k is in the reciprocal axes of the conventional cell."]}, "run_times": {"this_calculation": ["r²SCAN+D3 single point, 7 runs (spin-polarised): from 5 s (12 atoms, 36 k-points, light settings) to 35 s (12 atoms, 245 k-points) on 4 vCPUs, summing to 98 s.", "r²SCAN+D3 single point, 3 runs (24 atoms, 32 k-points, spin-polarised, light settings): 5 to 8 s each on 16 vCPUs (AMD EPYC), summing to 20 s.", "r²SCAN+D3 relaxation (12 atoms, 75 k-points, spin-polarised, 6 steps): 7 s on 16 vCPUs (AMD EPYC).", "r²SCAN+D3 single point with band energies, 2 runs (12 atoms, 245 k-points, spin-polarised): 11 s (bands at 36 k-points) and 12 s (bands at 82 k-points) on 16 vCPUs (AMD EPYC).", "s-dftd3, D3 dispersion energies at several volumes (12 atoms): 1 s on 4 vCPUs (AMD EPYC).", "Together these used 20 vCPU-minutes."]}}